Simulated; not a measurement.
{"formula": "Cs2U2PuS6", "space_group": "C2/m", "property": "a calculation that gave no result", "of": {"calculation": "an absorption spectrum", "settings": {"gap": "HSE06", "wavelength": 589, "thickness": 500}}, "method": {"name": "an absorption spectrum, for the crystal as relaxed in r²SCAN+rVV10", "program": "dft"}, "notes": ["The remaining notes are on the crystal's structure and ground state.", "A partly filled 5f shell has several states in r²SCAN, and a calculation can end in one that is up to 0.1 eV per atom above the lowest, with another gap and another ranking of the magnetic orders.", "The ground state's moments on uranium and plutonium are the spins alone, without the orbital moments that spin–orbit coupling brings. The real moments on uranium and plutonium, and their order, may be quite different, or they may vanish.", "r²SCAN+rVV10 can choose the wrong magnetic order, or give one to a crystal that really has none."], "caution": "The crystal's structure or ground state is in some doubt; see the notes after the results.", "structure": {"cell": {"a": 7.152, "b": 12.314, "c": 8.468, "beta": 106.34}, "sites": [["Cs", "4g", 0, 0.1654, 0], ["U", "4h", 0, 0.334, 0.5], ["Pu", "2c", 0, 0, 0.5], ["S", "4i", 0.2773, 0, 0.3228], ["S", "8j", 0.2238, 0.1702, 0.6792]], "relaxed_in": "r²SCAN+rVV10", "starting_structure": "a calculated one from the Alexandria database"}, "ground_state": {"method": "r²SCAN+rVV10", "program": "dft", "energy_above_hull_meV_per_atom": 11, "magnetic_order": "antiferromagnetic", "kind_of_order_is_decided_in_this_method": false}, "notes_on_the_results": {"notes": ["The electrons settled in another state when the spectrum was calculated.", "The remaining notes are on the crystal's structure and ground state.", "The magnetic order is undecided, since the runs disagree on how the lowest states rank.", "Against the structure on which the magnetic orders were first compared, the lowest one's relaxation strains the crystal by up to 1.4%.", "In r²SCAN+rVV10, a gap as narrow as this crystal's is often half the real one, or less."]}, "run_times": {"this_calculation": ["r²SCAN+rVV10 single point with independent-particle optics (22 atoms, 30 k-points, 195 empty bands, k·p interpolation between the k-points, spin-polarised): 71 min on 16 vCPUs (Intel Xeon)."]}}